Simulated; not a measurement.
{"material": "amorphous SiO₂/largely crystalline HfO₂ with an oxide layer of 75% Dy and 25% Tl", "family": "dipole layers between amorphous silica and largely crystalline hafnia", "design": {"dopant": "Tl", "codopant": "Dy", "share": 75}, "added_cations_1e14_per_cm2": {"Dy": 5.44, "Tl": 1.81}, "method": "Learned potentials made this structure. NEP89 quenched the two films, and PET-MAD relaxed them, and then, with every mass set to 25 u, melted the middle of the stack at 5000 K, held it at 3200 K for 4.5 ps, cooled it to 1400 K in 9 ps and then to 100 K, and relaxed it. r²SCAN in our DFT code at 500 eV (PAW, Γ point, dipole correction) then relaxed it for up to 12 steps, towards 0.12 eV/Å. Atoms tagged 0 stayed where the potentials put them, and those tagged 2 moved as one body. The undoped stacks' and crystalline oxides' values were calculated beforehand in our DFT code, with the same PAW files. A threshold shift is the vacuum step of a blank, which is the same stack with a layer of HfO₂, less this stack's. The learned potential is poor for open 4f shells, so it melted Y in place of Dy, and only the DFT relaxation tells the two apart. There Dy is trivalent, with its 4f electrons held in the core, so their levels are left out of the gap.", "check_against_measurements": "This method missed its check: for six elements, differences between mean shifts were 0.32 V off, where 0.25 was allowed and predicting no change gives 0.44. That supports a large change's direction, and not its size. The other quantities are unchecked. Measured with Dy alone, in other stacks: about −0.25 V from a 1 nm cap, of which an unknown share reached the interface (Van Elshocht et al., Journal of Vacuum Science and Technology B 27, 209, 2009). No measured shift was compared for Tl.", "limits": "There is no silicon channel, gate metal or fixed charge, and the layer was put at the interface by hand. The potentials have no explicit long-range electrostatics. PET-MAD's energies favour large dipoles more than r²SCAN's do, so it probably exaggerates differences between layers. The slab's free faces can set its gap. The melt's height is fixed by an assumed volume for each oxide, which the added thickness mostly repeats.", "note": "This is one small glass. Its step scatters from glass to glass by 0.6 to 1.2 V, depending on the layer, so only the mean of many is a prediction. A state's shares are as our DFT code divides it among the atoms, and another division would give other shares.", "caution": "Some of these results are doubtful; see the notes after them.", "zero_of_the_shifts": "The blank only adds HfO₂ to HfO₂, which should shift nothing, yet its vacuum step lies 0.26 ± 0.05 V from that of the stack with no layer, for an unknown cause. So the zero of these shifts is unsure by about that much, and those from the blank were mostly more negative than the measured ones.", "threshold_shift_of_all_cells_V": {"mean": -0.504, "standard_error": 0.078, "cells": 124, "mean_from_the_stack_with_no_layer": -0.222}, "r2SCAN": {"vacuum_step_hafnia_less_silica_eV": -1.744, "slab_gap_eV": 3.838, "highest_filled_state_shares": {"O": 0.73, "Si": 0.01, "Hf": 0.04, "Dy": 0.01, "Tl": 0.21}, "lowest_empty_state_shares": {"O": 0.38, "Si": 0.0, "Hf": 0.61, "Dy": 0.0, "Tl": 0.0}, "threshold_shift_V": -0.046, "largest_force_left_eV_per_angstrom": 0.675, "dopants": {"Dy": {"effective_coordination_number": 5.51, "oxygen_bond_angstrom": 2.274, "share_of_its_oxygens_on_Si": 0.44, "share_of_its_oxygens_on_Hf": 0.56}, "Tl": {"effective_coordination_number": 3.19, "oxygen_bond_angstrom": 2.6, "share_of_its_oxygens_on_Si": 0.44, "share_of_its_oxygens_on_Hf": 0.56}}, "Si_O_Si_bridges": 43, "oxygens_on_one_Si": 10, "O_O_bonds": 0}, "structure_from_the_learned_potentials": {"cell_angstrom": [10.5, 10.5, 29.0], "elements": "O O Si O Si O Si O O O O Si O Si O O Si O O O O O O Si O O O O Si O O O Si Si Si O O Si O O Si O Si O O Si Si O O Si O Si Si O Si Si O O O O O O O O O O O Si O O Si Si Hf O O Hf O Hf Hf O O O O O O Hf O Hf O O O O O Hf Hf O Hf Hf O O Hf Hf O O Hf Hf Hf O O Hf O Hf O O O O O O Hf Hf O O O Hf O Hf O O O O O O O O O O O O Hf O O O Hf Hf O O Dy O Dy O O O O Dy Dy Tl O Dy Dy O Tl O", "tags": "111000110001001010101111110011110111101001001100010100001011100110110101222222112212222211212222122111211211212111222212121211211121111121121121111111111111111111", "positions_angstrom": [[6.535, 2.948, 10.55], [3.033, 5.927, 9.914], [2.277, 6.978, 10.852], [10.055, 2.446, 8.979], [4.059, 4.326, 6.029], [10.076, 6.903, 7.821], [7.394, 6.99, 13.922], [7.677, 0.023, 12.47], [9.13, 8.247, 5.942], [6.52, 6.773, 7.784], [8.006, 0.011, 5.874], [4.583, 8.988, 10.818], [5.602, 4.932, 5.963], [1.937, 6.441, 5.721], [1.218, 7.619, 9.769], [5.473, 0.71, 6.612], [8.218, 4.103, 14.401], [7.048, 4.171, 8.016], [8.032, 8.231, 14.686], [9.766, 10.467, 7.727], [9.064, 0.388, 10.239], [5.532, 8.107, 9.866], [3.962, 10.183, 9.908], [3.231, 1.063, 9.522], [4.861, 4.408, 9.521], [7.107, 5.459, 10.335], [3.003, 5.303, 5.183], [2.064, 6.485, 7.346], [9.157, 10.458, 11.81], [8.129, 0.461, 16.392], [1.975, 3.675, 9.311], [4.574, 3.946, 12.357], [3.913, 1.186, 6.456], [8.139, 6.555, 10.884], [6.454, 4.227, 9.554], [5.292, 9.47, 12.21], [1.658, 6.483, 12.222], [9.46, 9.825, 6.237], [7.57, 7.166, 12.321], [7.665, 1.368, 8.069], [1.809, 9.397, 5.979], [8.086, 7.767, 9.775], [6.841, 5.403, 6.961], [6.835, 9.361, 7.988], [9.951, 9.13, 12.266], [0.901, 2.635, 9.923], [6.793, 7.977, 8.843], [0.389, 10.054, 5.453], [3.007, 0.001, 5.746], [5.118, 2.77, 11.416], [3.948, 2.685, 5.737], [3.316, 4.592, 9.091], [1.074, 7.456, 8.182], [0.328, 6.162, 5.416], [9.141, 1.09, 8.743], [9.542, 6.713, 6.294], [10.025, 1.081, 12.664], [3.537, 4.511, 7.51], [3.995, 2.2, 10.358], [5.911, 6.618, 14.365], [9.58, 6.03, 11.211], [3.166, 1.264, 7.901], [1.465, 8.93, 7.541], [0.53, 3.117, 11.425], [3.326, 8.134, 11.322], [2.218, 7.992, 5.217], [0.925, 2.674, 14.132], [6.132, 0.198, 12.918], [8.254, 5.712, 6.181], [1.669, 1.173, 10.015], [6.946, 0.243, 7.118], [10.446, 2.65, 12.859], [9.83, 8.752, 23.38], [2.827, 2.254, 21.811], [8.076, 4.658, 23.806], [8.079, 0.844, 22.291], [9.825, 2.257, 21.808], [4.578, 0.844, 22.294], [4.831, 5.02, 18.138], [8.033, 1.424, 20.019], [2.827, 7.502, 21.794], [1.079, 9.896, 23.812], [8.055, 6.407, 19.999], [8.082, 9.901, 23.812], [9.829, 4.975, 21.992], [6.329, 8.753, 23.384], [6.327, 10.229, 22.002], [1.08, 6.09, 22.274], [2.84, 5.885, 18.19], [6.735, 4.058, 18.707], [4.575, 9.9, 23.817], [8.143, 8.982, 19.884], [9.834, 7.503, 21.792], [2.829, 3.508, 23.392], [6.328, 3.511, 23.387], [8.076, 2.215, 23.763], [2.684, 2.302, 19.6], [9.827, 3.509, 23.39], [9.83, 10.229, 21.996], [2.235, 8.371, 17.609], [4.706, 10.341, 18.562], [0.958, 4.894, 18.586], [4.58, 2.213, 23.768], [1.098, 6.31, 20.158], [6.374, 7.663, 19.611], [1.079, 0.843, 22.29], [10.033, 2.362, 19.776], [0.507, 7.776, 15.048], [1.078, 7.454, 23.75], [9.801, 7.788, 19.65], [1.079, 4.652, 23.808], [1.74, 6.786, 16.243], [5.434, 1.512, 12.359], [1.776, 2.998, 17.926], [6.329, 4.976, 21.986], [8.081, 7.46, 23.745], [6.324, 2.255, 21.807], [2.83, 4.973, 21.994], [2.738, 7.517, 19.563], [8.079, 6.093, 22.272], [4.973, 4.001, 16.452], [4.58, 4.657, 23.808], [9.632, 3.862, 18.54], [2.828, 8.751, 23.382], [1.113, 0.998, 20.118], [8.121, 10.455, 18.354], [1.074, 2.21, 23.765], [4.662, 6.322, 20.073], [9.675, 9.109, 17.804], [6.153, 1.315, 18.056], [6.33, 7.506, 21.793], [2.923, 0.633, 18.18], [1.164, 3.602, 20.214], [10.069, 6.481, 18.125], [9.941, 1.111, 18.248], [1.062, 8.842, 19.767], [4.582, 7.459, 23.745], [4.614, 1.061, 20.163], [6.176, 2.507, 19.722], [2.828, 10.227, 21.998], [6.386, 9.236, 18.157], [4.346, 3.504, 19.45], [4.579, 6.092, 22.273], [1.071, 10.187, 18.114], [5.978, 0.357, 14.523], [0.88, 4.966, 16.482], [0.36, 2.639, 16.238], [6.684, 3.641, 14.312], [4.668, 4.842, 14.328], [8.658, 3.544, 15.899], [8.44, 5.733, 14.35], [3.297, 6.362, 15.241], [0.778, 0.312, 16.179], [6.618, 1.974, 15.85], [10.288, 7.076, 12.927], [1.993, 10.495, 13.139], [4.383, 8.787, 19.699], [9.582, 9.473, 15.517], [8.228, 5.336, 17.738], [9.115, 3.507, 13.211], [4.931, 8.474, 15.607], [6.236, 6.51, 17.896]]}, "structure_after_r2SCAN": {"cell_angstrom": [10.5, 10.5, 29.0], "elements": "O O Si O Si O Si O O O O Si O Si O O Si O O O O O O Si O O O O Si O O O Si Si Si O O Si O O Si O Si O O Si Si O O Si O Si Si O Si Si O O O O O O O O O O O Si O O Si Si Hf O O Hf O Hf Hf O O O O O O Hf O Hf O O O O O Hf Hf O Hf Hf O O Hf Hf O O Hf Hf Hf O O Hf O Hf O O O O O O Hf Hf O O O Hf O Hf O O O O O O O O O O O O Hf O O O Hf Hf O O Dy O Dy O O O O Dy Dy Tl O Dy Dy O Tl O", "tags": "111000110001001010101111110011110111101001001100010100001011100110110101222222112212222211212222122111211211212111222212121211211121111121121121111111111111111111", "positions_angstrom": [[6.642, 2.826, 10.544], [3.316, 5.893, 9.747], [2.421, 6.741, 10.756], [10.055, 2.446, 8.979], [4.059, 4.326, 6.029], [10.076, 6.903, 7.821], [7.365, 6.898, 13.9], [7.529, -0.27, 12.382], [9.13, 8.247, 5.942], [6.52, 6.773, 7.784], [8.006, 0.011, 5.874], [4.426, 8.857, 10.699], [5.602, 4.932, 5.963], [1.937, 6.441, 5.721], [1.293, 7.488, 9.785], [5.473, 0.71, 6.612], [8.187, 4.104, 14.227], [7.048, 4.171, 8.016], [7.799, 8.226, 14.619], [9.766, 10.467, 7.727], [9.019, 0.365, 10.215], [5.526, 8.067, 9.844], [3.577, 9.77, 9.644], [3.167, 0.824, 9.466], [4.844, 3.945, 9.469], [6.937, 5.377, 10.31], [3.003, 5.303, 5.183], [2.064, 6.485, 7.346], [9.014, 10.514, 11.794], [8.245, 0.372, 15.816], [2.053, 3.607, 9.361], [4.386, 3.751, 12.071], [3.913, 1.186, 6.456], [8.108, 6.355, 10.757], [6.443, 4.074, 9.529], [5.059, 9.586, 11.99], [1.7, 6.011, 11.961], [9.46, 9.825, 6.237], [7.907, 6.843, 12.338], [7.665, 1.368, 8.069], [1.809, 9.397, 5.979], [8.044, 7.704, 9.811], [6.841, 5.403, 6.961], [6.835, 9.361, 7.988], [9.916, 9.276, 12.346], [0.926, 2.576, 9.869], [6.793, 7.977, 8.843], [0.389, 10.054, 5.453], [3.007, 0.001, 5.746], [5.161, 2.57, 11.318], [3.948, 2.685, 5.737], [3.386, 4.462, 9.067], [1.074, 7.456, 8.182], [0.328, 6.162, 5.416], [9.141, 1.09, 8.743], [9.542, 6.713, 6.294], [9.536, 1.292, 12.688], [3.537, 4.511, 7.51], [4.193, 1.645, 10.377], [5.793, 6.548, 13.909], [9.564, 5.794, 10.801], [3.166, 1.264, 7.901], [1.465, 8.93, 7.541], [0.519, 3.056, 11.332], [3.373, 7.868, 11.405], [2.218, 7.992, 5.217], [0.964, 2.482, 13.899], [6.011, 0.062, 12.842], [8.254, 5.712, 6.181], [1.637, 1.111, 9.966], [6.946, 0.243, 7.118], [10.388, 2.692, 12.741], [9.886, 8.41, 22.787], [2.882, 1.913, 21.218], [8.131, 4.317, 23.214], [8.134, 0.503, 21.698], [9.88, 1.915, 21.215], [4.633, 0.503, 21.702], [4.877, 4.748, 17.66], [8.089, 1.107, 19.401], [2.882, 7.16, 21.202], [1.134, 9.555, 23.219], [8.132, 6.113, 19.39], [8.137, 9.559, 23.22], [9.884, 4.633, 21.399], [6.384, 8.412, 22.791], [6.382, 9.887, 21.409], [1.135, 5.748, 21.682], [2.875, 5.586, 17.654], [6.772, 3.776, 18.166], [4.63, 9.558, 23.224], [8.184, 8.69, 19.323], [9.889, 7.161, 21.199], [2.884, 3.166, 22.8], [6.383, 3.169, 22.795], [8.132, 1.873, 23.171], [2.745, 1.954, 19.027], [9.882, 3.167, 22.797], [9.885, 9.887, 21.403], [2.158, 8.053, 17.032], [4.76, 10.035, 17.918], [1.031, 4.587, 18.064], [4.635, 1.871, 23.175], [1.145, 6.001, 19.603], [6.439, 7.398, 19.026], [1.134, 0.502, 21.697], [10.09, 2.065, 19.215], [0.299, 7.479, 14.501], [1.134, 7.112, 23.157], [9.848, 7.523, 19.074], [1.134, 4.311, 23.215], [1.52, 6.513, 15.726], [5.634, 1.569, 12.5], [1.81, 2.689, 17.388], [6.384, 4.634, 21.394], [8.136, 7.118, 23.153], [6.379, 1.914, 21.215], [2.886, 4.631, 21.401], [2.765, 7.219, 18.992], [8.134, 5.752, 21.68], [4.967, 3.725, 15.954], [4.635, 4.315, 23.216], [9.684, 3.59, 18.025], [2.883, 8.409, 22.79], [1.162, 0.671, 19.537], [8.19, 10.174, 17.709], [1.129, 1.868, 23.172], [4.717, 6.0, 19.514], [9.735, 8.867, 17.276], [6.154, 1.052, 17.457], [6.386, 7.164, 21.201], [2.962, 0.321, 17.583], [1.229, 3.276, 19.671], [10.198, 6.242, 17.539], [10.036, 0.858, 17.657], [1.128, 8.545, 19.236], [4.637, 7.118, 23.153], [4.669, 0.713, 19.566], [6.218, 2.197, 19.138], [2.884, 9.886, 21.406], [6.474, 8.979, 17.595], [4.387, 3.185, 18.909], [4.634, 5.75, 21.68], [1.107, 9.857, 17.546], [5.749, 0.049, 14.431], [0.812, 4.626, 15.97], [0.181, 2.365, 15.932], [6.724, 3.615, 13.839], [4.594, 4.726, 13.962], [8.532, 3.256, 15.599], [8.19, 5.675, 14.75], [3.157, 6.196, 14.787], [0.85, 0.035, 15.592], [6.589, 1.875, 15.372], [10.408, 7.054, 12.341], [2.46, 10.857, 13.689], [4.429, 8.463, 19.045], [9.578, 9.403, 14.714], [8.287, 5.113, 17.185], [9.37, 3.928, 13.134], [4.777, 8.138, 15.345], [6.266, 6.239, 17.352]]}, "notes_on_the_results": {"known_limit": "Where our DFT code holds a lanthanide's 4f shell in the core, it uses pslibrary's PAW files with an added f projector. That projector was set by agreement with VASP, so a repeat in VASP isn't wholly independent. "}, "run_times": ["melt and quench of 2 cells with the learned potential PET-MAD, 64 runs (162 atoms): 2,609 to 7,715 s each on 4 vCPUs (AMD EPYC, Intel Xeon).", "r²SCAN relaxation in our DFT code, 124 runs (162 atoms): 99 to 851 s each on 16 vCPUs (AMD EPYC, Intel Xeon).", "HSE06 single point in our DFT code, 4 runs (162 atoms): 441 to 795 s each on 16 vCPUs (AMD EPYC, Intel Xeon)."]}